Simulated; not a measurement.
{"formula": "Rb2Zn3(P2O7)2", "space_group": "P2_1", "property": "band gap", "method": {"name": "HSE06, without phonons or spin–orbit coupling, but for the values that name the coupling", "program": "dft"}, "notes": ["Coordinates of k are in the reciprocal axes of the conventional cell."], "structure": {"cell": {"a": 7.206, "b": 7.232, "c": 13.242, "beta": 92.36}, "sites": [["Rb", "2a", 0.0531, 0, 0.082], ["Rb", "2a", 0.3886, 0.2571, 0.5919], ["Zn", "2a", 0.208, 0.6339, 0.2369], ["Zn", "2a", 0.2087, 0.7519, 0.5976], ["Zn", "2a", 0.4522, 0.6637, 0.8862], ["P", "2a", 0.1121, 0.9773, 0.3922], ["P", "2a", 0.1656, 0.9653, 0.8087], ["P", "2a", 0.3644, 0.2674, 0.3161], ["P", "2a", 0.4344, 0.2396, 0.8882], ["O", "2a", 0.0045, 0.0699, 0.8528], ["O", "2a", 0.0859, 0.5159, 0.5774], ["O", "2a", 0.1217, 0.864, 0.2969], ["O", "2a", 0.1255, 0.9192, 0.6985], ["O", "2a", 0.1867, 0.183, 0.3693], ["O", "2a", 0.2229, 0.8037, 0.8765], ["O", "2a", 0.2375, 0.9039, 0.4783], ["O", "2a", 0.3423, 0.101, 0.8045], ["O", "2a", 0.3382, 0.4231, 0.8671], ["O", "2a", 0.3441, 0.4755, 0.3315], ["O", "2a", 0.3502, 0.2128, 0.2055], ["O", "2a", 0.3609, 0.7415, 0.1333], ["O", "2a", 0.3928, 0.1606, 0.991], ["O", "2a", 0.469, 0.6854, 0.6257]], "relaxed_in": "r²SCAN", "starting_structure": "a measured one from the Crystallography Open Database"}, "values": {"band_gap_eV": 6.22, "gap_type": "indirect, but nearly direct", "valence_top_at": "zone-boundary point k = (0.5, 0, −0.5)", "conduction_bottom_at": "Γ", "least_direct_gap_eV": 6.24, "least_direct_gap_at": "Γ", "band_gap_with_spin_orbit_eV": 6.21}, "ground_state": {"method": "r²SCAN", "program": "dft", "energy_above_hull_meV_per_atom": 0, "band_gap_eV": 4.94, "magnetic_order": "none"}, "notes_on_the_results": {"notes": ["The gap with spin–orbit coupling is HSE06's, less the 0.01 eV that the coupling takes from the gap in r²SCAN on this structure."], "on_the_method": {"known_error": "In our tests on 19 crystals other than halides to which it gave over 6 eV, HSE06 missed the measured gap, mostly an edge of absorption, by 0.65 eV on average, and was usually too narrow."}}, "run_times": {"this_property": ["HSE06 single point with band energies (46 atoms, 8 k-points, bands at 4 k-points): 53 s on 16 vCPUs (AMD EPYC).", "r²SCAN+SOC single point with band energies (46 atoms, 18 k-points, with a search for the band edges over many further k-points): 5.2 min on 16 vCPUs (AMD EPYC).", "Together these used 98 vCPU-minutes.", "Of these, the runs added for a study of the band edges with spin–orbit coupling (methods run: r²SCAN+SOC) used 84 vCPU-minutes.", "A calculation may also rest on runs that weren't added for it."]}}